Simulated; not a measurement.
{"formula": "BaNiCo3O8", "space_group": "R-3m", "property": "refractive index and optical absorption", "method": {"name": "r²SCAN+U by independent particles, moved to HSE06's gap, without excitons, local fields, phonons or spin–orbit coupling", "program": "dft", "known_error": "We have no test on magnets, and in our tests on 54 other crystals with direct gaps over 1.2 eV, it missed the refractive index measured below the gap by 3% on average."}, "notes": ["HSE06 can hold up moments and open a false gap in a compound that is really a metal, as many with one d electron or a mixed valence are.", "The onsets share the error of HSE06's gap. In our tests on 44 magnetic insulators of 3d metals, HSE06 missed the measured gap, mostly an edge of absorption, by 0.7 eV on average, and was usually too wide.", "Coordinates of k are in the reciprocal axes of the conventional cell.", "The remaining notes are on the crystal's structure and ground state.", "In our tests on oxides, the gap in r²SCAN with a U missed measured ones by 0.5 eV on average, and was about as often too wide as too narrow.", "r²SCAN+U can choose the wrong magnetic order, or give one to a crystal that really has none."], "caution": "Some of these results are doubtful; see the notes after them.", "structure": {"cell": {"a": 5.676, "c": 18.967}, "sites": [["Ba", "3a", 0, 0, 0], ["Ni", "3b", 0, 0, 0.5], ["Co", "9d", 0.5, 0, 0.5], ["O", "6c", 0, 0, 0.2194], ["O", "18h", 0.1564, 0.8436, 0.1159]], "relaxed_in": "r²SCAN+U (U = 2.4 eV on Ni and 2.3 eV on Co)", "starting_structure": "a calculated one, made by putting other elements into a structure from the Materials Project or the Crystallography Open Database and relaxing it with the learned potential PET-OMat"}, "values": {"refractive_index_at_long_wavelengths": 2.79, "electronic_permittivity": 7.81, "refractive_index_at_589_nm": 2.19, "refractive_index_at_589_nm_by_polarisation": {"across c": 2.18, "along c": 2.21}, "birefringence_at_long_wavelengths": 0.931, "birefringence_at_589_nm": 0.028, "abbe_number": null, "onset_of_direct_absorption_at_1_per_μm_eV": 1.18, "onset_above_band_gap_eV": 0.18, "onset_of_direct_absorption_at_10_per_μm_eV": 1.22, "direct_absorption_at_589_nm_per_μm": 4.3, "efficiency_of_an_ideal_solar_cell_0.5_μm_thick_by_direct_absorption_percent": 26.7}, "ground_state": {"method": "r²SCAN+U", "program": "dft", "energy_above_hull_meV_per_atom": 51, "magnetic_order": "ferrimagnetic"}, "notes_on_the_results": {"notes": ["Every transition is moved up by 0.82 eV, which makes the least direct gap 1.18 eV, as in HSE06. The band gap in HSE06 is 1.01 eV, and without phonons nothing is absorbed between the two.", "The transition across r²SCAN+U's least direct gap, at the zone-boundary point k = (0.5, 0, 0.5), is weak: its Kane energy 2|p|²/m is 0.39 eV, as a mean over polarisations (0.57 across c and 0.03 along c). The first transition at that point whose mean Kane energy is 1 eV or more lies 2.31 eV higher. But absorption is strong just above that gap, so the transition across the least direct gap doesn't describe the edge.", "The polarisations' onsets lie close together: their spread, from where one reaches 1 per μm to where all do, is 0.03 eV.", "Up to 8 eV, the mean ε₂, smoothed by 0.1 eV, has 5 peaks, of which the lowest in energy and the most prominent are 13 at 1.4 eV, 2.1 at 2.5 eV, 9.3 at 4.3 eV and 4.1 at 6.6 eV.", "Light of 589 nm lies above the direct gap, so the index there is the real part of a complex one, which we haven't tested and which can change fast with the wavelength. The mean index rises by 0.4184 from 656 to 486 nm, for an Abbe number of 2.9, which doesn't count, since the crystal absorbs at or near those wavelengths.", "Sunlight (AM1.5G) offers 47.8 mA/cm² above the band gap of 1.01 eV, of which a film 500 nm thick on a mirror, with no reflection at its front, absorbs 40.7 by direct transitions. With only the radiative loss of a perfect absorber with that gap, a film's efficiency would be 26.7%. That is as uncertain as the absorption near the edge.", "The shift exceeds the gap that it corrects, so the strength of the absorption near the edge is uncertain. Where that absorption is strong, the index is uncertain too, even at long wavelengths. In a magnet one shift for all transitions is crude, and those within an ion's own shell, which colour many such crystals, are missing."]}, "run_times": {"this_property": ["HSE06 single point with band energies (13 atoms, 50 k-points, bands at 4 k-points, spin-polarised): 56 s on 16 vCPUs (AMD EPYC).", "r²SCAN+U single point with independent-particle optics, 2 runs (13 atoms, 245 k-points, spin-polarised): 1.7 min (1 k-point for the optics, 41 empty bands) and 11 min (64 empty bands, k·p interpolation between the k-points) on 4 vCPUs (AMD EPYC).", "Together these used 66 vCPU-minutes."]}}